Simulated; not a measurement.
{"formula": "Ba6TeSe5", "space_group": "C2/m", "property": "large polarons", "method": {"name": "r²SCAN+rVV10, by Fröhlich's model and Feynman's solution of it, from the band masses, the Born charges and the vibrations at Γ, with the response to a field in r²SCAN", "program": "dft", "known_error": "In our tests on six simple semiconductors and halides, the electrons' coupling lay within 20% of the value that follows from measurements in five (listed by Devreese, arXiv:cond-mat/0004497) and was half of it in CuCl (whose measured phonon we took from memory), and holes, edges of d or f bands and compounds of Pb, Bi or Po weren't tested."}, "notes": ["Spin–orbit coupling is left out. Where an edge is made of the levels of Te or Se, other than s levels, it can change that carrier's mass severalfold, and the other values change with the mass.", "Masses are in electron masses, at the polar phonons' energy from each band edge, and α is the Fröhlich coupling. The model leaves out short-range forces, which can trap a carrier whatever its α.", "Here k is in the reciprocal vectors of the cell that is given.", "The remaining notes are on the crystal's structure and ground state.", "The gap in r²SCAN+rVV10 is typically 20 to 30% too narrow, by our tests.", "With spin–orbit coupling a gap in r²SCAN+rVV10 is usually too narrow, so it needn't be nearer the real one than the gap without."], "caution": "Some of these results are doubtful; see the notes after them.", "values": {"electron_frohlich_coupling": null, "electron_polaron_binding_meV": null, "electron_polaron_mass_m_e": null, "hole_frohlich_coupling": 2.69, "hole_polaron_binding_meV": 58, "hole_polaron_mass_m_e": 1.2, "mean_longitudinal_polar_phonon_meV": 21}, "structure": {"cell": {"a": 8.182, "b": 14.168, "c": 8.178, "beta": 109.5}, "sites": [["Ba", "4i", 0.2577, 0, 0.7442], ["Ba", "8j", 0.2435, 0.3284, 0.7458], ["Te", "2a", 0, 0, 0], ["Se", "2d", 0, 0.5, 0.5], ["Se", "4g", 0, 0.3331, 0], ["Se", "4h", 0, 0.1647, 0.5]], "relaxed_in": "r²SCAN+rVV10", "starting_structure": "a calculated one from the Alexandria database"}, "ground_state": {"method": "r²SCAN+rVV10", "program": "dft", "energy_above_hull_meV_per_atom": 11, "magnetic_order": "none"}, "notes_on_the_results": {"notes": ["ε∞ is 4.91 and ε₀ is 12.1, and 1/ε∞ − 1/ε₀, as a mean over directions, is 0.121. The longitudinal polar modes that screen most lie at about 21 meV.", "Electrons, at the zone-boundary point k = (0.5, 0.5, −0.5): the conductivity mass is 0.41, and α uses ⟨√m⟩² = 0.45. Summed over the polar modes, α is 2.08, and with a mean phonon of 21 meV the length √(ħ/2mω) is 20.3 Å. The polaron is bound by 44.1 meV, and its mass is 0.64. With the band's anisotropy, the coupling is taken to add to the polaron's mass as α = 2.33 would in a round band. By direction and band, the masses run from about 0.30 to 1.3 or more, so one mass stands for them only roughly. None of these numbers for the electrons counts as a value, since in r²SCAN+rVV10 another valley at the zone-boundary point k = (0, 1, 0), or a flat stretch of the band, lies within 0.05 eV of their edge, and the model leaves that out.", "Holes, at Γ: the conductivity mass is 0.70, and α uses ⟨√m⟩² = 0.75, over 3 bands. Summed over the polar modes, α is 2.69, and with a mean phonon of 21 meV the length √(ħ/2mω) is 15.7 Å. The polaron is bound by 57.5 meV, and its mass is 1.2. The bands' mixing, which is left out, would make the polaron heavier. By direction and band, the masses run from about 0.24 to 1.8 or more, so one mass stands for them only roughly."]}, "run_times": {"this_property": ["r²SCAN+rVV10 finite-difference Γ-point phonons with their ground state (12 atoms, 36 k-points): 1.7 min on 16 vCPUs (AMD EPYC).", "r²SCAN DFPT permittivity and Born charges with their ground state (12 atoms, 36 k-points, further k-points of its own for the field's response): 31 s on 16 vCPUs (AMD EPYC).", "r²SCAN+rVV10 single point with band energies, 3 runs (12 atoms, 3×3×3 k-mesh): from 7 s (bands at 22 k-points) to 21 s (bands at 189 k-points) on 16 vCPUs (AMD EPYC), summing to 46 s.", "r²SCAN+rVV10 single point with band energies (12 atoms, 3×3×3 k-mesh, bands at 5 k-points): 17 s on 4 vCPUs (AMD EPYC).", "Together these used 49 vCPU-minutes."]}}